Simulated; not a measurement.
{"material": "amorphous P₀.₈La₀.₂O₂.₃ on monolayer MoS₂", "family": "amorphous insulators on monolayer channels", "design": {"channel": "MoS2", "host": "P", "guest": "La", "share": 0.2, "nitrogen": 0}, "what": "one cell of amorphous P₀.₈La₀.₂O₂.₃", "formula": "La6O69P24", "method": "Quenched from the melt with the learned potential PET-MAD, which also gave the vibrations, and relaxed with its cell in r²SCAN (our DFT code). The gap with vibrations is from one snapshot, so its difference from the gap at rest is noisy. A gap is at Γ. It passes over one filled level for every 20 anions, and up to as many empty ones that are spread over fewer than ten atoms. The optical permittivity is from r²SCAN in VASP.", "check_against_measurements": {"summary": "This method failed its check, against 20 barriers for holes by photoemission on MoS₂ and WS₂ of one or more layers. A change of insulator was 1.31 eV off (root mean square), where 0.5 was allowed and predicting no change gives 1.28. The values were 1.0 eV off, and the worst, one each of TiO₂ and ZnO, 2.5 eV. Three changes of channel on silica were 0.95 eV off, against 0.57. Six conduction edges by internal photoemission were from 0.4 eV too low to 1.4 eV too high. These figures are from before hydrogen was tethered to the anions in the melt. The channel's gap, which the barrier for electrons subtracts, is unchecked, as are the density, the permittivity and the bonds.", "properties": {}}, "caveats": ["By our own rule, a cell is partly crystallised if its cations' strongest Bragg peak is over half a perfect crystal's. Glassy ones have 0.15 to 0.4 of it, and some lie between.", "The hybrid's gaps of these glasses can miss those of real films by about 2 eV either way. Silica's is 9.9 eV against a measured 8.9 (Afanas'ev and Stesmans, 2000)."], "quench_ps": 14.4, "partly_crystallised": false, "density_g_cm3": 2.617, "optical_permittivity_zz": 2.254, "gap_ev": {"r2scan": 4.961, "hse06": 6.728, "dielectric_dependent_pbe0": 9.475, "dielectric_dependent_pbe0_with_vibrations": 9.21}, "cations": {"La": {"anions_around": 7.167, "median_bond_angstrom": 2.51}, "P": {"anions_around": 4.0, "median_bond_angstrom": 1.561}}, "largest_force_left_ev_angstrom": 0.258, "structure_from_learned_potential": {"lattice_angstrom": [[11.769, 0.0, 0.0], [0.0, 11.769, 0.0], [0.0, 0.0, 11.769]], "sites_fractional": [["O", 0.7593, 0.884, 0.715], ["P", 0.2997, 0.0924, 0.4073], ["O", 0.5662, 0.3903, 0.1899], ["O", 0.6514, 0.6408, 0.1764], ["P", 0.4647, 0.436, 0.253], ["O", 0.3625, 0.9998, 0.3242], ["O", 0.3419, 0.8421, 0.7693], ["P", 0.4159, 0.1009, 0.2454], ["O", 0.7453, 0.042, 0.0422], ["O", 0.057, 0.3112, 0.9988], ["P", 0.5506, 0.6789, 0.2468], ["O", 0.8898, 0.928, 0.2921], ["O", 0.6537, 0.2171, 0.4366], ["O", 0.0402, 0.3721, 0.2111], ["O", 0.1739, 0.0821, 0.4043], ["P", 0.9076, 0.8713, 0.1716], ["P", 0.6554, 0.8852, 0.7981], ["P", 0.1889, 0.7126, 0.3394], ["O", 0.5837, 0.9055, 0.1018], ["P", 0.1761, 0.2267, 0.9873], ["O", 0.1637, 0.4867, 0.0672], ["O", 0.6539, 0.4944, 0.6879], ["O", 0.4724, 0.3834, 0.385], ["La", 0.0487, 0.9516, 0.4946], ["O", 0.9478, 0.9752, 0.8858], ["O", 0.6497, 0.4861, 0.4598], ["O", 0.2807, 0.6221, 0.3962], ["O", 0.3924, 0.1046, 0.125], ["O", 0.3548, 0.0908, 0.5219], ["O", 0.6685, 0.2871, 0.7325], ["O", 0.2332, 0.7654, 0.2376], ["O", 0.5198, 0.3645, 0.5894], ["La", 0.8326, 0.5056, 0.5619], ["O", 0.8106, 0.678, 0.6669], ["O", 0.4505, 0.5496, 0.5133], ["O", 0.8961, 0.4043, 0.3657], ["O", 0.9529, 0.8114, 0.7523], ["O", 0.7271, 0.0473, 0.3236], ["O", 0.8336, 0.3687, 0.1527], ["O", 0.5425, 0.1133, 0.2812], ["P", 0.8521, 0.7968, 0.6627], ["P", 0.4255, 0.6706, 0.0411], ["La", 0.9177, 0.1296, 0.0075], ["O", 0.1356, 0.8939, 0.8154], ["O", 0.5006, 0.7448, 0.9544], ["O", 0.9129, 0.086, 0.4277], ["P", 0.1176, 0.3773, 0.1041], ["O", 0.4556, 0.6102, 0.795], ["P", 0.0087, 0.933, 0.7852], ["P", 0.5337, 0.4446, 0.4838], ["O", 0.5914, 0.771, 0.7671], ["O", 0.8621, 0.3741, 0.706], ["O", 0.2565, 0.2776, 0.9049], ["O", 0.3494, 0.4194, 0.2108], ["O", 0.5789, 0.9794, 0.7658], ["O", 0.79, 0.8443, 0.1148], ["O", 0.3467, 0.1914, 0.3263], ["P", 0.5512, 0.6706, 0.8515], ["La", 0.327, 0.4777, 0.9023], ["O", 0.1306, 0.1104, 0.9801], ["O", 0.0114, 0.0068, 0.6822], ["O", 0.1766, 0.5394, 0.7846], ["La", 0.4493, 0.9309, 0.5988], ["O", 0.8852, 0.845, 0.5511], ["O", 0.6552, 0.6123, 0.8945], ["O", 0.2655, 0.5688, 0.599], ["O", 0.5597, 0.7577, 0.3421], ["P", 0.6238, 0.1047, 0.3936], ["O", 0.7622, 0.3847, 0.8998], ["O", 0.9853, 0.9374, 0.1011], ["O", 0.4881, 0.5647, 0.2894], ["O", 0.0885, 0.6197, 0.3068], ["O", 0.3062, 0.6659, 0.0008], ["O", 0.4763, 0.5493, 0.0329], ["P", 0.6939, 0.9267, 0.0518], ["O", 0.9547, 0.7507, 0.2072], ["P", 0.9108, 0.4143, 0.2416], ["O", 0.8407, 0.2001, 0.8331], ["P", 0.3458, 0.6296, 0.5119], ["O", 0.7038, 0.874, 0.9198], ["O", 0.8936, 0.133, 0.2162], ["O", 0.5781, 0.0135, 0.4713], ["O", 0.2215, 0.9221, 0.6179], ["O", 0.048, 0.5718, 0.6108], ["P", 0.5844, 0.3912, 0.7127], ["P", 0.153, 0.5979, 0.6747], ["P", 0.7921, 0.3128, 0.7962], ["P", 0.8583, 0.0645, 0.3159], ["O", 0.1382, 0.7802, 0.4352], ["La", 0.6782, 0.4827, 0.0507], ["O", 0.4511, 0.7229, 0.1591], ["O", 0.4929, 0.3869, 0.8007], ["O", 0.8918, 0.6526, 0.3958], ["O", 0.2051, 0.2733, 0.1154], ["O", 0.3804, 0.7461, 0.5421], ["P", 0.959, 0.6454, 0.2913], ["O", 0.1658, 0.7315, 0.6894], ["P", 0.2249, 0.8485, 0.7234], ["O", 0.9199, 0.5488, 0.207]]}, "structure_after_r2scan": {"lattice_angstrom": [[11.537, 0.346, -0.229], [0.346, 13.107, 0.478], [-0.229, 0.478, 11.279]], "sites_fractional": [["O", 0.7467, 0.8718, 0.662], ["P", 0.2481, 0.0237, 0.2699], ["O", 0.6211, 0.4363, 0.2297], ["O", 0.6751, 0.6525, 0.2405], ["P", 0.5007, 0.4626, 0.2648], ["O", 0.3328, 0.9994, 0.1636], ["O", 0.3517, 0.7923, 0.7725], ["P", 0.3927, 0.11, 0.1665], ["O", 0.7646, 0.0264, 0.9655], ["O", 0.0515, 0.3752, 0.0431], ["P", 0.5566, 0.6825, 0.2787], ["O", 0.8459, 0.8975, 0.2831], ["O", 0.611, 0.1859, 0.3893], ["O", 0.0644, 0.4115, 0.2695], ["O", 0.1201, 0.0317, 0.2446], ["P", 0.8674, 0.8542, 0.159], ["P", 0.6403, 0.8663, 0.7446], ["P", 0.1845, 0.6962, 0.3429], ["O", 0.5635, 0.9606, 0.0242], ["P", 0.164, 0.2925, 0.0174], ["O", 0.1783, 0.515, 0.1162], ["O", 0.664, 0.4958, 0.7208], ["O", 0.4902, 0.4038, 0.398], ["La", 0.0682, 0.9344, 0.4612], ["O", 0.003, 0.9973, 0.8701], ["O", 0.6489, 0.5063, 0.4862], ["O", 0.2502, 0.5935, 0.42], ["O", 0.3813, 0.1794, 0.0602], ["O", 0.2771, 0.9551, 0.3822], ["O", 0.6923, 0.3095, 0.7873], ["O", 0.26, 0.7361, 0.2525], ["O", 0.5517, 0.3687, 0.6158], ["La", 0.8438, 0.5275, 0.6083], ["O", 0.8407, 0.695, 0.6876], ["O", 0.4331, 0.5215, 0.5432], ["O", 0.9229, 0.4357, 0.4292], ["O", 0.9408, 0.8435, 0.769], ["O", 0.6854, 0.0073, 0.3366], ["O", 0.8559, 0.3769, 0.22], ["O", 0.5178, 0.0926, 0.2227], ["P", 0.8682, 0.8033, 0.6599], ["P", 0.4581, 0.6842, 0.0494], ["La", 0.9461, 0.0954, 0.0224], ["O", 0.1505, 0.8733, 0.8047], ["O", 0.5254, 0.7479, 0.9508], ["O", 0.8912, 0.0374, 0.4114], ["P", 0.1277, 0.4176, 0.1482], ["O", 0.4847, 0.6058, 0.8188], ["P", 0.0293, 0.935, 0.7705], ["P", 0.5427, 0.452, 0.509], ["O", 0.6024, 0.7526, 0.7455], ["O", 0.8824, 0.3926, 0.7532], ["O", 0.2367, 0.3421, 0.9271], ["O", 0.4017, 0.4372, 0.1882], ["O", 0.5454, 0.9353, 0.6881], ["O", 0.7504, 0.8548, 0.0861], ["O", 0.3071, 0.1328, 0.2753], ["P", 0.5771, 0.6717, 0.8559], ["La", 0.3573, 0.4918, 0.9586], ["O", 0.1232, 0.1883, 0.0143], ["O", 0.0312, 0.9897, 0.6499], ["O", 0.1915, 0.5683, 0.8426], ["La", 0.4335, 0.8701, 0.5166], ["O", 0.9215, 0.8338, 0.5466], ["O", 0.6933, 0.6303, 0.908], ["O", 0.2574, 0.5552, 0.6391], ["O", 0.5385, 0.7493, 0.3785], ["P", 0.5765, 0.0865, 0.3577], ["O", 0.7824, 0.4037, 0.9492], ["O", 0.9622, 0.9032, 0.0982], ["O", 0.4853, 0.5798, 0.3028], ["O", 0.0756, 0.6386, 0.2875], ["O", 0.3348, 0.6723, 0.017], ["O", 0.5239, 0.5783, 0.0629], ["P", 0.6822, 0.9453, 0.9887], ["O", 0.8978, 0.7361, 0.1957], ["P", 0.9293, 0.4324, 0.2992], ["O", 0.8742, 0.2349, 0.8969], ["P", 0.3282, 0.6005, 0.5356], ["O", 0.6899, 0.8782, 0.8711], ["O", 0.8287, 0.0835, 0.1944], ["O", 0.5013, 0.02, 0.4329], ["O", 0.2345, 0.8833, 0.6015], ["O", 0.0437, 0.5687, 0.665], ["P", 0.6003, 0.4012, 0.7495], ["P", 0.1538, 0.6012, 0.7178], ["P", 0.8172, 0.3369, 0.8507], ["P", 0.8155, 0.0197, 0.3069], ["O", 0.1283, 0.7633, 0.4285], ["La", 0.7304, 0.5165, 0.0862], ["O", 0.4833, 0.74, 0.1651], ["O", 0.5007, 0.4, 0.829], ["O", 0.8951, 0.6589, 0.4159], ["O", 0.2135, 0.3174, 0.1518], ["O", 0.3652, 0.7045, 0.5471], ["P", 0.9411, 0.6512, 0.2983], ["O", 0.1586, 0.7217, 0.6905], ["P", 0.2358, 0.8173, 0.7191], ["O", 0.9059, 0.5526, 0.2355]]}, "run_times": ["r²SCAN and HSE06 on the channel in our DFT code, 2 runs (3 to 12 atoms): 8 to 30 s each on 16 vCPUs (AMD EPYC, Intel Xeon).", "melt, quench and vibrations of the glass with PET-MAD, 6 runs (99 atoms): 812 to 2,364 s each on 4 vCPUs (AMD EPYC, Intel Xeon).", "r²SCAN relaxation of the glass in our DFT code, 6 runs (99 atoms): 220 to 445 s each on 16 vCPUs (AMD EPYC).", "levels of the glass in our DFT code, once with HSE06 and twice with dielectric-dependent PBE0, 6 runs (99 atoms): 234 to 857 s each on 16 vCPUs (AMD EPYC, Intel Xeon).", "melt and quench of the film with PET-MAD, 16 runs (131 atoms): 2,027 to 2,880 s each on 4 vCPUs (AMD EPYC).", "relaxation of the sheet on the film with PET-MAD and D3, 16 runs (167 atoms): 329 to 934 s each on 4 vCPUs (AMD EPYC).", "r²SCAN+rVV10 relaxation of the stack in our DFT code, 16 runs (167 atoms): 73 to 300 s each on 16 vCPUs (AMD EPYC, Intel Xeon)."]}